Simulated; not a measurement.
{"formula": "Ti6InGa2", "space_group": "P4_2/mnm", "property": "a calculation that gave no result", "of": {"calculation": "the spins' linear response", "settings": {"transition": "Néel", "functional": "r2SCAN"}}, "method": {"name": "the spins' linear response, for the crystal as relaxed in r²SCAN", "program": "dft"}, "notes": ["The remaining notes are on the crystal's structure and ground state.", "r²SCAN can give a metal moments that are too large, or that the real one lacks, and can choose the wrong order."], "caution": "The crystal's structure or ground state is in some doubt; see the notes after the results.", "structure": {"cell": {"a": 8.84, "c": 3.936}, "sites": [["Ti", "4f", 0.3314, 0.3314, 0], ["Ti", "8i", 0.0138, 0.6643, 0], ["In", "2a", 0, 0, 0], ["Ga", "4g", 0.3274, 0.6726, 0]], "relaxed_in": "r²SCAN", "starting_structure": "a calculated one from the Alexandria database"}, "ground_state": {"method": "r²SCAN", "program": "dft", "energy_above_hull_meV_per_atom": 75, "magnetic_order": "antiferromagnetic"}, "notes_on_the_results": {"notes": ["The calculation in r²SCAN gave no ordering temperature. The response didn't end in the time that it was given, so there are no values.", "The remaining notes are on the crystal's structure and ground state.", "In its magnetic order, a distortion shifts atoms by up to 0.02 Å, which is averaged out in the structure that is given."]}, "run_times": {"this_calculation": ["r²SCAN single point (18 atoms, 63 k-points, spin-polarised, light settings): 76 s on 4 vCPUs (Intel Xeon).", "r²SCAN single point with exchange couplings, unfinished (18 atoms, 324 k-points, spin-polarised): 5.0 h on 16 vCPUs (Intel Xeon).", "Together these used 80 vCPU-hours."]}}